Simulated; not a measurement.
{"property": "hyperfine couplings of a paramagnetic defect, as ESR and ENDOR would see them", "host": "monoclinic HfO₂", "formula": "HfO2", "defect": "Y on a site of Hf next to a vacancy of O", "symbol": "Y_Hf–v_O", "charge": 0, "spin_S": "1/2", "lies_on": "site 2 of O's 2 kinds (3 Hf at a mean 2.08 Å in the crystal)", "method": "Every coupling is calculated by DFT, and not measured, in the plane-wave PAW program VASP 6.6.1 (a patched build), with the tensors as in Szász, Hornos, Marsman and Gali (Phys. Rev. B 88, 075202). Each is under its method's name: the screened hybrid HSE06; DD-PBE0, an unscreened hybrid with a share of 1/ε∞ = 0.22 of exact exchange (with ε∞ from r²SCAN in our DFT code); the meta-GGA r²SCAN; or the GGA PBEsol. With less exact exchange a trapped carrier tends to spread further. The cell has 144 sites, on r²SCAN's lattice from our DFT code, with the Γ point alone, a cutoff of 400 eV and the PAW files Hf_sv, O and Y_sv. The starting structure and the spin came from an earlier search over sites, shapes and spins, in r²SCAN and HSE06 in our DFT code. HSE06 relaxed it at that spin, aiming at forces under 0.05 eV/Å. Each method was then made self-consistent at that one structure and spin, from HSE06's orbitals. The contact term includes VASP's perturbative term for the core's polarisation at O, which VASP finds with a GGA's potential in every method. It leaves out the frozen core's polarisation at Hf and Y. No quadrupole coupling is given for Hf, as the field gradient there depends too much on the PAW file or on spin–orbit coupling. The calculation is scalar-relativistic, with no spin–orbit coupling, and so has no g shift and no orbital term. It has no vibrations either. Nuclear spins, moments and abundances are from EasySpin's table, after Stone (IAEA INDC(NDS)-0658 and 0650).", "lab_check": "Couplings of a host's own d metal, or of a guest like it, with spin in its d shell are hardly checked, and may be as poor as those of other transition metals. For transition-metal guests' own nuclei, the method missed its check against 28 measured couplings: HSE06's median error in a coupling's size was 39%, with 8 within 30%. DD-PBE0's was 39%, r²SCAN's 51% and PBEsol's 48%. Even the 16 d³ and d⁵ ions of V to Fe, which have little orbital moment, were all too small in size in HSE06, by 30 to 57%. The 5 d⁷ and d⁸ ions of Co, Ni and Cu, whose orbital term is left out, were all too large, by 15 to 216%. For nuclei other than transition-metal guests' own, the method passed its check against 73 measured couplings of 45 centres: HSE06's median error in a coupling's size was 7%, with 65 within 30%. DD-PBE0's was 7%, r²SCAN's 10% and PBEsol's 19%. HSE06's median error in 16 measured quadrupole couplings' sizes was 8%, and 58 of 71 centres had the point group of their source's model. Signs weren't checked, and many of the measured values were read from abstracts or from others' tables. Another 8 measured centres have no finished calculation.", "known_error": "In tests in HSE06 on a few centres, the largest coupling of the atom with the most spin changed by up to 7% in a cell twice as large (5 centres, in SiC, AlN, Si₃N₄ and HfO₂), by up to 3% with a higher cutoff and finer grids (9 centres), and by under 1% when relaxed further (10). In the first two of those tests, weaker couplings changed by up to 11% and 6%. All of those were at the Γ point. For five more centres in smaller cells of InGaZnO₄, In₂O₃ and ZnO, three of them at a mean-value point, the higher cutoff and finer grids changed none by over 4%. In narrower gaps the spin reaches further, and the errors are larger: for Se⁺ in Si, in PBEsol, 512 sites on a mesh changed the nearest Si's coupling by about 20%, and a weaker one by over a factor of two. Each PAW file was tested on a few small radicals or free ions, against all-electron X2C in PySCF in the same functional, with the coupling's operator by our own code. Each isotope below has VASP's error in a for the worst test with s-like spin, and for the worst with pure p or d spin, whose a comes from polarisation alone, where there was such a test. Those errors are percentages of the all-electron HSE06 value, and a positive one lies on the side away from zero. With p or d spin, much of r²SCAN's and PBEsol's difference from HSE06 in a is this error in the core's treatment, so b and the atoms' spins compare the functionals more fairly. The field gradients weren't tested in that way. Quadrupole couplings of B, Zn, Ga, Ge and In may be somewhat off. Searching 61 defects again, with three times the random moves, found a lower state at 7 of their 183 stable charges (4%).", "definitions": "Couplings are for H = S·A·I, with the state's whole spin S, and include the sign of the isotope's magnetic moment. The isotropic part a is the contact term. The axial part b is half of the dipolar principal value of largest size, so an axial tensor has a + 2b along its axis and a − b across it. At g = 2, 28.0 MHz splits a line by 1 mT. Vzz is the electric field gradient's principal value of largest size, and η is |Vxx − Vyy|/|Vzz|. In the methods other than HSE06, b and Vzz are from the principal values whose axes lie nearest to HSE06's. An atom's spin is the net spin, in electrons, of all the space that is nearer to it than to any other atom, so a vacancy's is shared among its neighbours. The parts by angular momentum are those within its PAW sphere, which misses much of a diffuse orbital and can take in some of a neighbour's. Places are in Å from the defect's middle. They and the axes are in the Cartesian frame of the primitive cell below. A small v is a vacancy.", "notes": ["Spin lies in the d shell of Hf. Except in high-spin d⁵ and octahedral d³, the missing orbital term can change its couplings by up to a factor of three, or even their sign."], "structure_in_HSE06": {"in_words": "One Y lies on a 7-fold site of Hf, with 6 O at 2.14 to 2.29 Å. A 3-fold site of O is empty, 2.07 Å from the Y.", "atoms_as_element_x_y_z_spin": ["Y -0.59 -0.78 0.35 0.16", "Hf 2.39 1.90 -0.07 0.29", "O 1.29 -1.79 0.64 0.02", "O -1.31 -2.29 -1.13 0.00", "O 0.25 0.02 2.26 0.03", "Hf -0.18 1.48 -2.33 0.21", "O -1.64 0.37 -1.32 0.05", "O -2.22 0.44 1.40 0.00", "O -1.73 -2.33 1.58 0.01", "O 1.55 2.48 -1.92 0.05", "O 1.00 -0.08 -2.91 0.04", "O 1.10 3.28 0.66 0.03", "O -1.22 2.98 -1.06 0.02", "O 2.98 0.41 1.33 0.01", "O 3.38 0.31 -1.27 0.02"]}, "spin_on_all_atoms_by_element": {"HSE06": {"Hf": 0.52, "O": 0.32, "Y": 0.16}, "DD-PBE0": {"Hf": 0.52, "O": 0.32, "Y": 0.16}, "r²SCAN": {"Hf": 0.52, "O": 0.32, "Y": 0.16}, "PBEsol": {"Hf": 0.51, "O": 0.33, "Y": 0.16}}, "isotopes": {"⁸⁹Y": {"I": "1/2", "γ/2π_MHz/T": -2.095, "natural_abundance_percent": 100.0, "tests_on_radicals": {"with pure d spin": "none", "with s-like spin": {"all_electron_a_in_HSE06_MHz": -782, "VASP's_error_percent": {"HSE06": 3, "r²SCAN": 4, "PBEsol": 3}}, "VASP's_error_in_b_in_HSE06_percent": 8}}, "¹⁷⁷Hf": {"I": "7/2", "γ/2π_MHz/T": 1.728, "Q_barn": 3.37, "natural_abundance_percent": 18.6, "tests_on_radicals": {"with pure d spin": "none", "with s-like spin": {"all_electron_a_in_HSE06_MHz": 511, "VASP's_error_percent": {"HSE06": 10, "r²SCAN": 10, "PBEsol": 12}}, "VASP's_error_in_b_in_HSE06_percent": -7}}, "¹⁷O": {"I": "5/2", "γ/2π_MHz/T": -5.774, "Q_barn": -0.0256, "natural_abundance_percent": 0.038, "tests_on_radicals": {"with s-like spin": {"all_electron_a_in_HSE06_MHz": -275, "VASP's_error_percent": {"HSE06": 3, "r²SCAN": 15, "PBEsol": 6}}, "with pure p spin": {"all_electron_a_in_HSE06_MHz": -58.8, "VASP's_error_percent": {"HSE06": 5, "r²SCAN": 69, "PBEsol": 19}}, "VASP's_error_in_b_in_HSE06_percent": 2}}}, "about_the_shells": "No symmetry was imposed on the runs. The approximate point group has those of the crystal's operations that keep the nearby atoms within 0.07 Å (0.2 Å in a flexible network, if its bonds match), and the main spins and their couplings within 15%, in HSE06 or on a mesh if one was run. Spins and tensors are averaged over it, since the supercell and its k-point often have less symmetry than the defect. Where they split like nuclei by more than that, the group found is too low. A shell is the nuclei of one element that lie about as far from the defect's middle and whose principal values match within about 5% of the largest, by symmetry or by chance. Its values are their mean, and its place, neighbours and axis are those of one of them. Only the defect's own atoms, those with the most spin and the most strongly coupled are given, and none that lies nearly as close to the defect's image in the next cell. The values are for one frozen structure, whose spin can be gathered on fewer atoms than ESR finds. A real centre that hops or tunnels between like distortions shows their average, and one on another of the host's sites may differ.", "approximate_point_group": "C1", "shells": [{"nucleus": "⁸⁹Y", "count": 1, "role": "the defect's own", "place_Å": "-0.59 -0.78 0.35", "from_the_nearest_atom_with_the_most_spin_Å": 4.03, "neighbours": "6 O at 2.14 to 2.29 Å", "spin_on_each_atom": {"HSE06": 0.162, "DD-PBE0": 0.162, "r²SCAN": 0.159, "PBEsol": 0.16}, "spin_in_its_sphere_in_HSE06": {"s": 0.009, "p": 0.032, "d": 0.047, "f": 0.004}, "isotropic_a_MHz": {"HSE06": -46.1, "DD-PBE0": -46.5, "r²SCAN": -46.0, "PBEsol": -48.8}, "axial_b_MHz": {"HSE06": -4.65, "DD-PBE0": -4.7, "r²SCAN": -5.12, "PBEsol": -4.59}, "principal_values_in_HSE06_MHz": [-55.4, -41.9, -40.9], "axis_of_b_in_HSE06": "0.65 0.68 -0.33"}, {"nucleus": "¹⁷⁷Hf", "count": 1, "role": "the one with the most spin in HSE06", "place_Å": "2.39 1.90 -0.07", "neighbours": "6 O at 2.03 to 2.22 Å", "spin_on_each_atom": {"HSE06": 0.292, "DD-PBE0": 0.29, "r²SCAN": 0.292, "PBEsol": 0.278}, "spin_in_its_sphere_in_HSE06": {"s": 0.005, "p": 0.009, "d": 0.112}, "isotropic_a_MHz": {"HSE06": 173, "DD-PBE0": 173, "r²SCAN": 179, "PBEsol": 178}, "axial_b_MHz": {"HSE06": 14.1, "DD-PBE0": 14.2, "r²SCAN": 13.6, "PBEsol": 14.2}, "principal_values_in_HSE06_MHz": [201, 161, 156], "axis_of_b_in_HSE06": "0.78 0.63 0.00"}, {"nucleus": "¹⁷⁷Hf", "count": 1, "place_Å": "-0.18 1.48 -2.33", "from_the_nearest_atom_with_the_most_spin_Å": 3.45, "neighbours": "6 O at 2.04 to 2.23 Å", "spin_on_each_atom": {"HSE06": 0.208, "DD-PBE0": 0.206, "r²SCAN": 0.206, "PBEsol": 0.203}, "spin_in_its_sphere_in_HSE06": {"s": 0.003, "p": 0.006, "d": 0.09}, "isotropic_a_MHz": {"HSE06": 80.9, "DD-PBE0": 81.1, "r²SCAN": 81.8, "PBEsol": 87.4}, "axial_b_MHz": {"HSE06": 10.2, "DD-PBE0": 10.3, "r²SCAN": 9.74, "PBEsol": 10.4}, "principal_values_in_HSE06_MHz": [101, 72.5, 68.9], "axis_of_b_in_HSE06": "0.35 -0.37 0.86"}, {"nucleus": "¹⁷⁷Hf", "count": 1, "place_Å": "2.73 4.01 -2.69", "from_the_nearest_atom_with_the_most_spin_Å": 3.38, "neighbours": "7 O at 2.04 to 2.25 Å", "spin_on_each_atom": {"HSE06": 0.005, "DD-PBE0": 0.005, "r²SCAN": 0.006, "PBEsol": 0.006}, "spin_in_its_sphere_in_HSE06": {"d": 0.004}, "isotropic_a_MHz": {"HSE06": 16.1, "DD-PBE0": 16.3, "r²SCAN": 16.2, "PBEsol": 17.7}, "axial_b_MHz": {"HSE06": 0.44, "DD-PBE0": 0.45, "r²SCAN": 0.44, "PBEsol": 0.45}, "principal_values_in_HSE06_MHz": [17.0, 15.9, 15.3], "axis_of_b_in_HSE06": "0.23 0.92 -0.33"}, {"nucleus": "¹⁷O", "count": 1, "place_Å": "-1.64 0.37 -1.32", "from_the_nearest_atom_with_the_most_spin_Å": 4.5, "neighbours": "3 Hf at 2.10 to 2.26 Å and 1 Y at 2.29 Å", "spin_on_each_atom": {"HSE06": 0.045, "DD-PBE0": 0.045, "r²SCAN": 0.045, "PBEsol": 0.045}, "spin_in_its_sphere_in_HSE06": {"s": 0.001, "p": 0.011}, "isotropic_a_MHz": {"HSE06": -7.54, "DD-PBE0": -7.52, "r²SCAN": -9.61, "PBEsol": -6.42}, "core's_part_of_a_in_HSE06_MHz": 1.96, "axial_b_MHz": {"HSE06": -3.16, "DD-PBE0": -3.19, "r²SCAN": -3.42, "PBEsol": -2.94}, "principal_values_in_HSE06_MHz": [-13.9, -4.47, -4.3], "axis_of_b_in_HSE06": "0.73 0.17 0.66", "quadrupole_coupling_eQVzz/h_MHz": {"HSE06": 1.72, "DD-PBE0": 1.7, "r²SCAN": 1.7, "PBEsol": 1.58}, "η_in_HSE06": 0.16}, {"nucleus": "¹⁷O", "count": 1, "place_Å": "1.56 2.48 -1.92", "from_the_nearest_atom_with_the_most_spin_Å": 2.11, "neighbours": "3 Hf at 2.05 to 2.11 Å", "spin_on_each_atom": {"HSE06": 0.05, "DD-PBE0": 0.05, "r²SCAN": 0.05, "PBEsol": 0.048}, "spin_in_its_sphere_in_HSE06": {"s": 0.001, "p": 0.008}, "isotropic_a_MHz": {"HSE06": -5.48, "DD-PBE0": -5.49, "r²SCAN": -8.39, "PBEsol": -4.27}, "core's_part_of_a_in_HSE06_MHz": 1.45, "axial_b_MHz": {"HSE06": -3.23, "DD-PBE0": -3.24, "r²SCAN": -3.52, "PBEsol": -2.84}, "principal_values_in_HSE06_MHz": [-11.9, -2.47, -2.02], "axis_of_b_in_HSE06": "0.41 0.66 -0.63", "quadrupole_coupling_eQVzz/h_MHz": {"HSE06": 1.37, "DD-PBE0": 1.32, "r²SCAN": 1.17, "PBEsol": 1.09}, "η_in_HSE06": 0.93}, {"nucleus": "¹⁷O", "count": 1, "place_Å": "1.00 -0.08 -2.91", "from_the_nearest_atom_with_the_most_spin_Å": 3.73, "neighbours": "3 Hf at 2.04 to 2.18 Å", "spin_on_each_atom": {"HSE06": 0.037, "DD-PBE0": 0.037, "r²SCAN": 0.037, "PBEsol": 0.036}, "spin_in_its_sphere_in_HSE06": {"s": 0.001, "p": 0.006}, "isotropic_a_MHz": {"HSE06": -8.77, "DD-PBE0": -8.81, "r²SCAN": -10.3, "PBEsol": -8.24}, "core's_part_of_a_in_HSE06_MHz": 0.85, "axial_b_MHz": {"HSE06": -1.58, "DD-PBE0": -1.59, "r²SCAN": -1.94, "PBEsol": -1.35}, "principal_values_in_HSE06_MHz": [-11.9, -7.4, -6.97], "axis_of_b_in_HSE06": "0.20 0.00 0.98", "quadrupole_coupling_eQVzz/h_MHz": {"HSE06": 1.2, "DD-PBE0": 1.17, "r²SCAN": 1.06, "PBEsol": 0.97}, "η_in_HSE06": 0.7}, {"nucleus": "¹⁷O", "count": 1, "place_Å": "0.25 0.02 2.26", "from_the_nearest_atom_with_the_most_spin_Å": 3.68, "neighbours": "2 Hf at 2.02 to 2.04 Å and 1 Y at 2.23 Å", "spin_on_each_atom": {"HSE06": 0.029, "DD-PBE0": 0.029, "r²SCAN": 0.029, "PBEsol": 0.029}, "spin_in_its_sphere_in_HSE06": {"s": 0.001, "p": 0.008}, "isotropic_a_MHz": {"HSE06": -6.45, "DD-PBE0": -6.44, "r²SCAN": -7.63, "PBEsol": -6.05}, "core's_part_of_a_in_HSE06_MHz": 1.31, "axial_b_MHz": {"HSE06": -1.85, "DD-PBE0": -1.86, "r²SCAN": -2.18, "PBEsol": -1.63}, "principal_values_in_HSE06_MHz": [-10.2, -4.7, -4.5], "axis_of_b_in_HSE06": "-0.36 -0.61 0.71", "quadrupole_coupling_eQVzz/h_MHz": {"HSE06": 1.36, "DD-PBE0": 1.36, "r²SCAN": 1.4, "PBEsol": 1.24}, "η_in_HSE06": 0.42}], "agreement_between_methods": {"about": "Each is against HSE06. The overlap is 1 − Σ|s − s′|/Σ(|s| + |s′|) over all atoms, and is 1 where their spins are the same. The counts and the mean are over the shells above that have a principal value of 5 MHz or more in HSE06, and the mean is of the changes' sizes, in the principal value whose axis lies nearest to that of HSE06's largest. DD-PBE0 has nearly HSE06's share of exact exchange in this host, so their agreement is little test.", "DD-PBE0": {"overlap_of_the_atoms'_spins": 1.0, "shells_with_the_same_sign_of_a": "8 of 8", "same_strongest_shell": true, "mean_change_in_the_largest_principal_value_percent": 1}, "r²SCAN": {"overlap_of_the_atoms'_spins": 0.99, "shells_with_the_same_sign_of_a": "8 of 8", "same_strongest_shell": true, "mean_change_in_the_largest_principal_value_percent": 11}, "PBEsol": {"overlap_of_the_atoms'_spins": 0.97, "shells_with_the_same_sign_of_a": "8 of 8", "same_strongest_shell": true, "mean_change_in_the_largest_principal_value_percent": 9}}, "host_crystal": {"space_group": "P2_1/c", "primitive_cell_Å": ["5.1136 0.0000 -0.0068", "0.0000 5.1816 0.0000", "-0.8647 0.0000 5.2237"], "supercell_matrix": [[-1, 2, -1], [1, 2, 1], [2, -1, -1]], "nearest_image_Å": 12.4}, "run_times": ["a rough start in PBEsol or PBEsol+U, an HSE06 relaxation, and the couplings in HSE06 and then in the three other methods, in VASP (143 atoms): 5,263 s on 16 vCPUs (AMD EPYC)."]}